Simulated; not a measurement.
{"formula": "RhPt6Zn", "space_group": "P4/mmm", "property": "orbital make-up of the electronic states", "method": {"name": "r²SCAN, with Löwdin's projections of the states", "program": "our DFT code", "known_error": "In our tests on 61 crystals, our DFT code and VASP agreed within 0.05 eV on a centre and 1 point on a share nine times in ten, but another choice of orbitals often changes a share by 10 to 60% of itself, and typically moves a centre by 0.1 eV, or by 0.3 for an early metal's d and 0.7 for a metal's p."}, "notes": ["Our DFT code projects the states on free atoms' orbitals, made orthogonal by Löwdin's method, and our own script averages over energy, so counts and shares are approximate.", "A shell's centre is the mean energy of the middle 80% of its filled states, over all its element's atoms, and its marks are the means around their 10% and 90% points. Its count includes its share of the bonds, so a formally empty shell has one too.", "In our tests against measurement (in arXiv:1505.05245 and arXiv:2007.11150), r²SCAN put the d states of Zn and Cd 1.6 to 3.2 eV too high.", "Energies are from the Fermi level, and states are counted down to −12 eV, or −17 for Zn 3d. A shell may have gaps between its marks, so its centre is a mean and needn't be a level. Weight in a distant band can pull a mark far out, and the centre too.", "Densities of states are of both spins, and are converged to about 5%, except beside narrow peaks and in dips. Those at the Fermi level are averaged over about 0.1 eV, so beside a steep edge they take in its tail.", "The rest of the states lies in shells that aren't named, such as most elements' outer s, or in no orbital, as between the atoms. Most metals' empty p shells aren't projected on, so their neighbours' counts and shares take in part of that weight.", "These states are calculated without spin–orbit coupling, which would split Pt 5d.", "The remaining notes are on the crystal's structure and ground state.", "The magnetic orders were compared without spin–orbit coupling, which is strong on Rh, and can change which is lowest.", "r²SCAN can give a metal moments that are too large, or that the real one lacks, and can choose the wrong order."], "values": {"filled_shells": {"Rh 4d": {"electrons_per_atom": 8.2, "centre_eV": -2.72, "lower_mark_eV": -5.8, "upper_mark_eV": -0.4}, "Pt 5d": {"electrons_per_atom": 9.0, "centre_eV": -3.5, "lower_mark_eV": -6.1, "upper_mark_eV": -0.9}, "Zn 3d": {"electrons_per_atom": 10.0, "centre_eV": -7.28, "lower_mark_eV": -7.6, "upper_mark_eV": -5.9}}, "states_at_the_fermi_level_per_eV_per_atom": 1.12, "mean_states_per_eV_per_atom_in_ranges_from_the_fermi_level": {"−1.5 to 0 eV": 1.05, "−0.3 to 0 eV": 1.13, "0 to 0.3 eV": 1.03, "0 to 1.5 eV": 0.55}, "shares_at_the_fermi_level_percent": {"Pt 5d": 73, "Rh 4d": 20, "the rest": 7}, "states_at_the_fermi_level_per_eV_per_atom_of_its_element": {"Rh 4d": 1.81, "Pt 5d": 1.09, "Zn 3d": 0.011}}, "structure": {"cell": {"a": 5.525, "c": 3.904}, "sites": [["Rh", "1a", 0, 0, 0], ["Pt", "2f", 0, 0.5, 0], ["Pt", "4k", 0.2505, 0.2505, 0.5], ["Zn", "1c", 0.5, 0.5, 0]], "relaxed_in": "r²SCAN", "starting_structure": "a calculated one from the Alexandria database"}, "ground_state": {"method": "r²SCAN", "program": "our DFT code", "energy_above_hull_meV_per_atom": 21, "magnetic_order": "ferromagnetic"}, "notes_on_the_results": {"notes": ["Within 1.5 eV of the Fermi level the density of states, per eV and atom and averaged over about 0.1 eV, is highest (1.29) at the lower end of that range. Within 1.5 eV of the Fermi level it is lowest (0.21) at the upper end of that range."]}, "run_times": {"this_property": ["Our DFT code, r²SCAN single point with density of states (8 atoms, 441 k-points, 2,448-point k-mesh for the density of states, spin-polarised): 60 s on 16 vCPUs (Intel Xeon)."]}}